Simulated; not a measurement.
{"formula": "CoAsS", "space_group": "P2_13", "property": "effective masses", "method": {"name": "r²SCAN without spin–orbit coupling or phonons, as the bare bands' conductivity masses, averaged over each edge's carriers at 300 K", "program": "The DFT code and BoltzTraP2 26.3.1", "known_error": "We have no test on the edges of a gap that may lie between d levels, whose masses depend strongly on the functional."}, "notes": ["The distance to the next band is the least at one k-point, among the states within 0.1 eV of the edge.", "Coordinates of k are in the reciprocal axes of the conventional cell.", "The remaining notes are on the crystal's structure and ground state.", "A real form can lie above another if it is made at high pressure or temperature. DFT can also misrank two forms, as r²SCAN puts rutile above anatase, and hcp Co above bcc.", "The gap in r²SCAN is typically 20 to 30% too narrow, by our tests."], "caution": "The crystal's structure or ground state is in some doubt; see the notes after the results.", "values": {"electron_mass_mₑ": 2.9, "electron_density_of_states_mass_mₑ": 7.0, "effective_density_of_conduction_states_at_300_K_per_cm3": 4.6e+20, "conduction_bottom_at": "near k = (0.11, 0, 0)", "distance_to_the_next_conduction_band_eV": 0.0, "hole_mass_mₑ": 0.57, "hole_density_of_states_mass_mₑ": 2.9, "effective_density_of_valence_states_at_300_K_per_cm3": 1.3e+20, "valence_top_at": "near k = (0.36, 0, 0.34)", "distance_to_the_next_valence_band_eV": 0.13}, "structure": {"cell": {"a": 5.561}, "sites": [["Co", "4a", 0.0065, 0.0065, 0.0065], ["As", "4a", 0.3798, 0.3798, 0.3798], ["S", "4a", 0.6176, 0.6176, 0.6176]], "relaxed_in": "r²SCAN", "starting_structure": "a calculated one from the Materials Project"}, "ground_state": {"method": "r²SCAN", "program": "dft", "energy_above_hull_meV_per_atom": 12, "magnetic_order": "none"}, "notes_on_the_results": {"notes": ["The remaining notes are on the crystal's structure and ground state.", "The crystal lies 12 meV per atom above another structure of this formula, one from the Materials Project in space group Pmn2_1."]}, "run_times": {"this_property": ["r²SCAN single point with band energies, 2 runs (12 atoms, 54 k-points): 8 s (bands at 2 k-points) and 11 s (bands at 35 k-points) on 4 vCPUs (AMD EPYC).", "r²SCAN single point with band energies, 5 runs (12 atoms, 54 k-points): from 10 s (bands at 134 k-points) to 21 s (bands at 320 k-points) on 16 vCPUs (AMD EPYC), summing to 80 s.", "BoltzTraP2, band interpolation and Boltzmann transport (12 atoms, 8 bands, 569 irreducible k-points): 21 s on 4 vCPUs (Intel Xeon).", "Together these used 24 vCPU-minutes."]}}